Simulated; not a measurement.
{"formula": "Ti2ON2", "space_group": "P1", "property": "band gap", "method": {"name": "HSE06, without phonons or spin–orbit coupling, but for the values that name the coupling", "program": "dft", "known_error": "In our tests on 25 oxides of early transition metals to which it gave 2 to 4 eV, HSE06 missed the measured gap, mostly an edge of absorption, by 0.4 eV on average, and was usually too wide."}, "notes": ["HSE06's band edges were sought on its k-mesh, at points where the ground state's bands lie at or near their edges, and where its own levels pointed to a narrower gap. So a place that symmetry doesn't fix is usually taken from those bands, and is only rough.", "Coordinates of k are in the reciprocal axes of the conventional cell."], "values": {"band_gap_eV": 2.04, "gap_type": "indirect", "valence_top_at": "near k = (0.22, −0.2, 0.16)", "conduction_bottom_at": "Γ", "least_direct_gap_eV": 2.09, "least_direct_gap_at": "Γ", "band_gap_with_spin_orbit_eV": 2.03}, "structure": {"cell": {"a": 8.154, "b": 8.168, "c": 8.165, "alpha": 109.5, "beta": 109.37, "gamma": 109.36}, "sites": [["Ti", "1a", 0, 0, 0], ["Ti", "1a", 0.0056, 0.5162, 0.4917], ["Ti", "1a", 0.0365, 0.2828, 0.8216], ["Ti", "1a", 0.2063, 0.2576, 0.5339], ["Ti", "1a", 0.2538, 0.0481, 0.7767], ["Ti", "1a", 0.2662, 0.5617, 0.311], ["Ti", "1a", 0.2936, 0.842, 0.0418], ["Ti", "1a", 0.452, 0.8022, 0.7549], ["Ti", "1a", 0.4885, 0.578, 0.0713], ["Ti", "1a", 0.5061, 0.0873, 0.5849], ["Ti", "1a", 0.5548, 0.3083, 0.3308], ["Ti", "1a", 0.7124, 0.7597, 0.5384], ["Ti", "1a", 0.7344, 0.0469, 0.2755], ["Ti", "1a", 0.7615, 0.5444, 0.7843], ["Ti", "1a", 0.7973, 0.3454, 0.0397], ["Ti", "1a", 0.97, 0.8103, 0.2512], ["O", "1a", 0.0169, 0.2776, 0.0603], ["O", "1a", 0.2433, 0.5927, 0.0566], ["O", "1a", 0.2844, 0.0965, 0.0655], ["O", "1a", 0.4779, 0.3268, 0.5606], ["O", "1a", 0.7028, 0.5421, 0.0168], ["O", "1a", 0.714, 0.7852, 0.7992], ["O", "1a", 0.7634, 0.8226, 0.3374], ["O", "1a", 0.9756, 0.2769, 0.5618], ["N", "1a", 0.0228, 0.7723, 0.0211], ["N", "1a", 0.0257, 0.5976, 0.2978], ["N", "1a", 0.2022, 0.7776, 0.7506], ["N", "1a", 0.2122, 0.0001, 0.5129], ["N", "1a", 0.2598, 0.5072, 0.5222], ["N", "1a", 0.2997, 0.3275, 0.8286], ["N", "1a", 0.4763, 0.4984, 0.2737], ["N", "1a", 0.4891, 0.8248, 0.5161], ["N", "1a", 0.5156, 0.0425, 0.3258], ["N", "1a", 0.5268, 0.0944, 0.8419], ["N", "1a", 0.5271, 0.8128, 0.0147], ["N", "1a", 0.7419, 0.2751, 0.2396], ["N", "1a", 0.7944, 0.3191, 0.7808], ["N", "1a", 0.7976, 0.5584, 0.5655], ["N", "1a", 0.9727, 0.0123, 0.7395], ["N", "1a", 0.9886, 0.0617, 0.2469]], "relaxed_in": "r²SCAN", "starting_structure": "a calculated one from the Materials Project"}, "ground_state": {"method": "r²SCAN", "program": "dft", "energy_above_hull_meV_per_atom": 62, "band_gap_eV": 1.3, "magnetic_order": "none"}, "notes_on_the_results": {"notes": ["At their nearest, the two edges' k-points lie 0.25 Å⁻¹ apart.", "The gap with spin–orbit coupling is HSE06's, less the 0.01 eV that the coupling takes from the gap in r²SCAN on this structure."]}, "run_times": {"this_property": ["HSE06 single point with band energies (40 atoms, 48 k-points, bands at 5 k-points): 90 s on 32 vCPUs (AMD EPYC).", "r²SCAN+SOC single point with band energies (40 atoms, 3×3×3 k-mesh, with a search for the band edges over many further k-points): 5.0 min on 16 vCPUs (AMD EPYC).", "Together these used 2.1 vCPU-hours.", "Of these, the runs added for a study of the band edges with spin–orbit coupling (methods run: r²SCAN+SOC) used 80 vCPU-minutes.", "A calculation may also rest on runs that weren't added for it."]}}